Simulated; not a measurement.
{"material": "amorphous Ta₀.₈Zr₀.₂O₂.₄ on GaN", "family": "amorphous insulators on GaN and silicon carbide", "design": {"channel": "GaN", "host": "Ta", "guest": "Zr", "share": 0.2, "nitrogen": 0}, "what": "one periodic stack of amorphous Ta₀.₈Zr₀.₂O₂.₄ and GaN(0001), with two interfaces", "formula": "Ga120Ta24Zr6H18N120O81", "method": "Quenched from the melt with the learned potential PET-MAD, and partly relaxed in r²SCAN with the channel's inner planes held. The barriers use this stack's line-up, HSE06 edges for the channel, and dielectric-dependent PBE0 edges for the vibrating glass. The channel is two mirrored halves, whose backs are capped with hydrogen and face each other across a gap.", "check_against_measurements": {"summary": "Barriers for holes were compared with 18 photoemission values from three groups, mostly of simple oxides on GaN. A change of insulator within one group's values was 0.63 eV off, against 1.03 eV for predicting no change, but among the metal oxides alone it was hardly better than predicting no change. Barriers for electrons failed the same check (1.6 eV off, no better than no change), and oxynitrides, the interface's own dipole and the other properties are unchecked.", "properties": {"barrier for holes": {"bar": "missed, with an error in a change of 0.63 eV, where 0.5 was allowed and predicting no change gives 1.03", "least_change_taken_as_resolved": "0.65 eV"}}, "failed": {"barrier for electrons": "an error in a change of 1.63 eV, against a bar of 0.50 and 1.60 for predicting no change"}}, "known_limit": "Against 12 measured cases on GaN and SiC, ten of this method's conduction edges were within about 0.8 eV, as often high as low. MgO's was about 3 eV too low, and that of an oxide of Al and Ti 1.5 eV too high. So a change in the barrier for electrons between insulators was no better than predicting none.", "caveats": ["By our own rule, a cell is partly crystallised if its cations' strongest Bragg peak is over half a perfect crystal's. Glassy ones have 0.15 to 0.4 of it, and some lie between.", "The hybrid's gaps of these glasses can miss those of real films by about 2 eV either way. Silica's is 9.9 eV against a measured 8.9 (Afanas'ev and Stesmans, 2000), and MgO's barriers on GaN are 2.3 eV for holes and 0.1 for electrons, against a measured 1.2 and 2.8 (Supardan and colleagues, 2019)."], "against_photoemission": "This very pair wasn't compared. In the check's Ta₂O₅ on GaN, the insulator's conduction edge over the channel's valence edge is 0.78 eV above one group's measured value, and the barrier for holes is 0.44 eV above one group's measured value. This design may miss by another amount.", "quench_ps": 13.8, "partly_crystallised": false, "strongest_bragg_peak_of_the_cations": 0.319, "barriers_ev": {"electrons": 1.149, "holes": 1.259}, "r2scan_gap_at_one_k_point_ev": 2.431, "largest_force_left_ev_angstrom": 0.088, "structure_from_learned_potential": {"lattice_angstrom": [[9.567, 5.524, 0.0], [-9.567, 5.524, 0.0], [0.0, 0.0, 46.989]], "sites_fractional": [["Ga", 0.9975, 0.5012, 0.5971], ["Ga", 0.1669, 0.8332, 0.5949], ["Ga", 0.9956, 0.9986, 0.596], ["Ga", 0.1672, 0.3357, 0.5983], ["Ga", 0.3257, 0.664, 0.5983], ["Ga", 0.3291, 0.1645, 0.5949], ["Ga", 0.4955, 0.4949, 0.5973], ["Ga", 0.6582, 0.8295, 0.6009], ["Ga", 0.4998, 0.0038, 0.5987], ["Ga", 0.6638, 0.3343, 0.5934], ["Ga", 0.8307, 0.6678, 0.5952], ["Ga", 0.832, 0.1663, 0.5967], ["N", 0.1629, 0.6652, 0.5829], ["N", 0.3351, 0.001, 0.5828], ["N", 0.1616, 0.1677, 0.5832], ["N", 0.3319, 0.5014, 0.5838], ["N", 0.4937, 0.8329, 0.5854], ["N", 0.4948, 0.3305, 0.5819], ["N", 0.6604, 0.6655, 0.5845], ["N", 0.826, 0.9948, 0.5845], ["N", 0.6659, 0.1664, 0.5829], ["N", 0.8332, 0.5016, 0.5818], ["N", 0.9988, 0.8337, 0.5826], ["N", 0.0001, 0.3342, 0.5845], ["Ga", 0.1663, 0.6661, 0.5417], ["Ga", 0.3346, 0.0004, 0.5416], ["Ga", 0.1658, 0.1673, 0.5418], ["Ga", 0.3331, 0.5003, 0.5423], ["Ga", 0.4992, 0.8332, 0.5431], ["Ga", 0.4992, 0.3334, 0.541], ["Ga", 0.6652, 0.6668, 0.5425], ["Ga", 0.8316, 0.9985, 0.5425], ["Ga", 0.6663, 0.1659, 0.5417], ["Ga", 0.8342, 0.5006, 0.5411], ["Ga", 1.0, 0.8334, 0.5414], ["Ga", 0.0004, 0.3336, 0.5424], ["N", 0.0, 0.5, 0.5282], ["N", 0.1667, 0.8333, 0.5282], ["N", 0.0, 0.0, 0.5282], ["N", 0.1667, 0.3333, 0.5282], ["N", 0.3333, 0.6667, 0.5282], ["N", 0.3333, 0.1667, 0.5282], ["N", 0.5, 0.5, 0.5282], ["N", 0.6667, 0.8333, 0.5282], ["N", 0.5, 0.0, 0.5282], ["N", 0.6667, 0.3333, 0.5282], ["N", 0.8333, 0.6667, 0.5282], ["N", 0.8333, 0.1667, 0.5282], ["Ga", 0.0, 0.5, 0.4866], ["Ga", 0.1667, 0.8333, 0.4866], ["Ga", 0.0, 0.0, 0.4866], ["Ga", 0.1667, 0.3333, 0.4866], ["Ga", 0.3333, 0.6667, 0.4866], ["Ga", 0.3333, 0.1667, 0.4866], ["Ga", 0.5, 0.5, 0.4866], ["Ga", 0.6667, 0.8333, 0.4866], ["Ga", 0.5, 0.0, 0.4866], ["Ga", 0.6667, 0.3333, 0.4866], ["Ga", 0.8333, 0.6667, 0.4866], ["Ga", 0.8333, 0.1667, 0.4866], ["N", 0.1667, 0.6667, 0.4729], ["N", 0.3333, 1.0, 0.4729], ["N", 0.1667, 0.1667, 0.4729], ["N", 0.3333, 0.5, 0.4729], ["N", 0.5, 0.8333, 0.4729], ["N", 0.5, 0.3333, 0.4729], ["N", 0.6667, 0.6667, 0.4729], ["N", 0.8333, 1.0, 0.4729], ["N", 0.6667, 0.1667, 0.4729], ["N", 0.8333, 0.5, 0.4729], ["N", 0.0, 0.8333, 0.4729], ["N", 1.0, 0.3333, 0.4729], ["Ga", 0.1667, 0.6667, 0.4313], ["Ga", 0.3333, 1.0, 0.4313], ["Ga", 0.1667, 0.1667, 0.4313], ["Ga", 0.3333, 0.5, 0.4313], ["Ga", 0.5, 0.8333, 0.4313], ["Ga", 0.5, 0.3333, 0.4313], ["Ga", 0.6667, 0.6667, 0.4313], ["Ga", 0.8333, 1.0, 0.4313], ["Ga", 0.6667, 0.1667, 0.4313], ["Ga", 0.8333, 0.5, 0.4313], ["Ga", 0.0, 0.8333, 0.4313], ["Ga", 1.0, 0.3333, 0.4313], ["N", 0.0, 0.5, 0.4177], ["N", 0.1667, 0.8333, 0.4177], ["N", 0.0, 0.0, 0.4177], ["N", 0.1667, 0.3333, 0.4177], ["N", 0.3333, 0.6667, 0.4177], ["N", 0.3333, 0.1667, 0.4177], ["N", 0.5, 0.5, 0.4177], ["N", 0.6667, 0.8333, 0.4177], ["N", 0.5, 0.0, 0.4177], ["N", 0.6667, 0.3333, 0.4177], ["N", 0.8333, 0.6667, 0.4177], ["N", 0.8333, 0.1667, 0.4177], ["Ga", 0.0, 0.5, 0.376], ["Ga", 0.1667, 0.8333, 0.376], ["Ga", 0.0, 0.0, 0.376], ["Ga", 0.1667, 0.3333, 0.376], ["Ga", 0.3333, 0.6667, 0.376], ["Ga", 0.3333, 0.1667, 0.376], ["Ga", 0.5, 0.5, 0.376], ["Ga", 0.6667, 0.8333, 0.376], ["Ga", 0.5, 0.0, 0.376], ["Ga", 0.6667, 0.3333, 0.376], ["Ga", 0.8333, 0.6667, 0.376], ["Ga", 0.8333, 0.1667, 0.376], ["N", 0.1667, 0.6667, 0.3624], ["N", 0.3333, 1.0, 0.3624], ["N", 0.1667, 0.1667, 0.3624], ["N", 0.3333, 0.5, 0.3624], ["N", 0.5, 0.8333, 0.3624], ["N", 0.5, 0.3333, 0.3624], ["N", 0.6667, 0.6667, 0.3624], ["N", 0.8333, 1.0, 0.3624], ["N", 0.6667, 0.1667, 0.3624], ["N", 0.8333, 0.5, 0.3624], ["N", 0.0, 0.8333, 0.3624], ["N", 1.0, 0.3333, 0.3624], ["H", 0.3333, 1.0, 0.3407], ["H", 0.1667, 0.1667, 0.3407], ["H", 0.3333, 0.5, 0.3407], ["H", 0.5, 0.8333, 0.3407], ["H", 0.6667, 0.6667, 0.3407], ["H", 0.6667, 0.1667, 0.3407], ["H", 0.8333, 0.5, 0.3407], ["H", 0.0, 0.8333, 0.3407], ["H", 1.0, 0.3333, 0.3407], ["Ga", 0.9984, 0.5, 0.0021], ["Ga", 0.169, 0.8328, 0.9999], ["Ga", 0.0033, 0.0087, 0.0024], ["Ga", 0.17, 0.3364, 0.9981], ["Ga", 0.3294, 0.6646, 0.0008], ["Ga", 0.3305, 0.1674, 0.9987], ["Ga", 0.4982, 0.5054, 0.999], ["Ga", 0.6711, 0.8366, 0.9994], ["Ga", 0.5027, 0.0005, 0.9998], ["Ga", 0.6635, 0.3361, 0.0024], ["Ga", 0.8367, 0.671, 0.9998], ["Ga", 0.8352, 0.1694, 0.0004], ["N", 0.1648, 0.6661, 0.0151], ["N", 0.336, 0.0025, 0.0124], ["N", 0.1698, 0.1725, 0.0144], ["N", 0.332, 0.5006, 0.0142], ["N", 0.5006, 0.8316, 0.0127], ["N", 0.4954, 0.3358, 0.0128], ["N", 0.6684, 0.6683, 0.0131], ["N", 0.8332, 0.0039, 0.0146], ["N", 0.6663, 0.1682, 0.014], ["N", 0.8329, 0.504, 0.0143], ["N", 0.0042, 0.8387, 0.0135], ["N", 0.0034, 0.3351, 0.0135], ["Ga", 0.1668, 0.6666, 0.0558], ["Ga", 0.3338, 0.0007, 0.0546], ["Ga", 0.1677, 0.1684, 0.0554], ["Ga", 0.3327, 0.4994, 0.0551], ["Ga", 0.5002, 0.8328, 0.0548], ["Ga", 0.4984, 0.3338, 0.0548], ["Ga", 0.6667, 0.6666, 0.0547], ["Ga", 0.833, 0.0005, 0.0556], ["Ga", 0.6667, 0.1664, 0.0554], ["Ga", 0.8336, 0.5011, 0.0557], ["Ga", 0.0008, 0.8338, 0.0551], ["Ga", 0.0014, 0.3333, 0.055], ["N", 0.0, 0.5, 0.0689], ["N", 0.1667, 0.8333, 0.0689], ["N", 0.0, 0.0, 0.0689], ["N", 0.1667, 0.3333, 0.0689], ["N", 0.3333, 0.6667, 0.0689], ["N", 0.3333, 0.1667, 0.0689], ["N", 0.5, 0.5, 0.0689], ["N", 0.6667, 0.8333, 0.0689], ["N", 0.5, 0.0, 0.0689], ["N", 0.6667, 0.3333, 0.0689], ["N", 0.8333, 0.6667, 0.0689], ["N", 0.8333, 0.1667, 0.0689], ["Ga", 0.0, 0.5, 0.1105], ["Ga", 0.1667, 0.8333, 0.1105], ["Ga", 0.0, 0.0, 0.1105], ["Ga", 0.1667, 0.3333, 0.1105], ["Ga", 0.3333, 0.6667, 0.1105], ["Ga", 0.3333, 0.1667, 0.1105], ["Ga", 0.5, 0.5, 0.1105], ["Ga", 0.6667, 0.8333, 0.1105], ["Ga", 0.5, 0.0, 0.1105], ["Ga", 0.6667, 0.3333, 0.1105], ["Ga", 0.8333, 0.6667, 0.1105], ["Ga", 0.8333, 0.1667, 0.1105], ["N", 0.1667, 0.6667, 0.1242], ["N", 0.3333, 1.0, 0.1242], ["N", 0.1667, 0.1667, 0.1242], ["N", 0.3333, 0.5, 0.1242], ["N", 0.5, 0.8333, 0.1242], ["N", 0.5, 0.3333, 0.1242], ["N", 0.6667, 0.6667, 0.1242], ["N", 0.8333, 1.0, 0.1242], ["N", 0.6667, 0.1667, 0.1242], ["N", 0.8333, 0.5, 0.1242], ["N", 0.0, 0.8333, 0.1242], ["N", 1.0, 0.3333, 0.1242], ["Ga", 0.1667, 0.6667, 0.1658], ["Ga", 0.3333, 1.0, 0.1658], ["Ga", 0.1667, 0.1667, 0.1658], ["Ga", 0.3333, 0.5, 0.1658], ["Ga", 0.5, 0.8333, 0.1658], ["Ga", 0.5, 0.3333, 0.1658], ["Ga", 0.6667, 0.6667, 0.1658], ["Ga", 0.8333, 1.0, 0.1658], ["Ga", 0.6667, 0.1667, 0.1658], ["Ga", 0.8333, 0.5, 0.1658], ["Ga", 0.0, 0.8333, 0.1658], ["Ga", 1.0, 0.3333, 0.1658], ["N", 0.0, 0.5, 0.1794], ["N", 0.1667, 0.8333, 0.1794], ["N", 0.0, 0.0, 0.1794], ["N", 0.1667, 0.3333, 0.1794], ["N", 0.3333, 0.6667, 0.1794], ["N", 0.3333, 0.1667, 0.1794], ["N", 0.5, 0.5, 0.1794], ["N", 0.6667, 0.8333, 0.1794], ["N", 0.5, 0.0, 0.1794], ["N", 0.6667, 0.3333, 0.1794], ["N", 0.8333, 0.6667, 0.1794], ["N", 0.8333, 0.1667, 0.1794], ["Ga", 0.0, 0.5, 0.2211], ["Ga", 0.1667, 0.8333, 0.2211], ["Ga", 0.0, 0.0, 0.2211], ["Ga", 0.1667, 0.3333, 0.2211], ["Ga", 0.3333, 0.6667, 0.2211], ["Ga", 0.3333, 0.1667, 0.2211], ["Ga", 0.5, 0.5, 0.2211], ["Ga", 0.6667, 0.8333, 0.2211], ["Ga", 0.5, 0.0, 0.2211], ["Ga", 0.6667, 0.3333, 0.2211], ["Ga", 0.8333, 0.6667, 0.2211], ["Ga", 0.8333, 0.1667, 0.2211], ["N", 0.1667, 0.6667, 0.2347], ["N", 0.3333, 1.0, 0.2347], ["N", 0.1667, 0.1667, 0.2347], ["N", 0.3333, 0.5, 0.2347], ["N", 0.5, 0.8333, 0.2347], ["N", 0.5, 0.3333, 0.2347], ["N", 0.6667, 0.6667, 0.2347], ["N", 0.8333, 1.0, 0.2347], ["N", 0.6667, 0.1667, 0.2347], ["N", 0.8333, 0.5, 0.2347], ["N", 0.0, 0.8333, 0.2347], ["N", 1.0, 0.3333, 0.2347], ["H", 0.3333, 1.0, 0.2564], ["H", 0.1667, 0.1667, 0.2564], ["H", 0.3333, 0.5, 0.2564], ["H", 0.5, 0.8333, 0.2564], ["H", 0.6667, 0.6667, 0.2564], ["H", 0.6667, 0.1667, 0.2564], ["H", 0.8333, 0.5, 0.2564], ["H", 0.0, 0.8333, 0.2564], ["H", 1.0, 0.3333, 0.2564], ["O", 0.1192, 0.7331, 0.9075], ["Zr", 0.7427, 0.3338, 0.8763], ["O", 0.1911, 0.8574, 0.6337], ["O", 0.6707, 0.7806, 0.803], ["O", 0.8053, 0.176, 0.8056], ["O", 0.3444, 0.4335, 0.8506], ["O", 0.0162, 0.8327, 0.8709], ["O", 0.7755, 0.5339, 0.6915], ["O", 0.2202, 0.0935, 0.683], ["O", 0.8665, 0.2491, 0.8688], ["O", 0.5699, 0.3687, 0.889], ["Ta", 0.9994, 0.5015, 0.7294], ["O", 0.9945, 0.6668, 0.7309], ["O", 0.4745, 0.764, 0.92], ["O", 0.5294, 0.0409, 0.6379], ["Ta", 0.3433, 0.2971, 0.6601], ["O", 0.8281, 0.6536, 0.6341], ["O", 0.8414, 0.5213, 0.8541], ["O", 0.4558, 0.438, 0.6348], ["Ta", 0.8457, 0.8425, 0.7868], ["O", 0.9911, 0.1225, 0.9107], ["O", 0.4755, 0.8105, 0.7116], ["O", 0.7806, 0.8048, 0.907], ["Ta", 0.1645, 0.1573, 0.9345], ["O", 0.2978, 0.146, 0.634], ["O", 0.1013, 0.5052, 0.6954], ["Ta", 0.1222, 0.9468, 0.6559], ["Ta", 0.8904, 0.758, 0.713], ["O", 0.2697, 0.1718, 0.7464], ["O", 0.0745, 0.944, 0.9242], ["Zr", 0.5969, 0.7438, 0.8857], ["O", 0.5653, 0.9005, 0.7729], ["Ta", 0.1864, 0.9191, 0.8942], ["Zr", 0.5757, 0.9941, 0.7275], ["O", 0.1329, 0.3114, 0.802], ["Ta", 0.1285, 0.633, 0.9395], ["O", 0.3703, 0.9542, 0.9099], ["O", 0.5619, 0.3391, 0.7419], ["O", 0.2683, 0.1356, 0.8983], ["Ta", 0.3956, 0.3375, 0.8816], ["O", 0.6623, 0.1753, 0.9158], ["Zr", 0.1351, 0.1562, 0.7176], ["O", 0.2927, 0.1536, 0.96], ["Ta", 0.635, 0.1012, 0.7875], ["O", 0.1829, 0.3431, 0.6384], ["O", 0.9405, 0.0297, 0.7803], ["Ta", 0.3151, 0.4242, 0.8116], ["O", 0.1906, 0.3356, 0.9586], ["O", 0.8684, 0.4369, 0.9111], ["O", 0.0025, 0.9825, 0.6353], ["Ta", 0.6404, 0.3367, 0.7073], ["O", 0.8208, 0.7464, 0.7538], ["O", 0.6244, 0.8119, 0.6393], ["O", 0.6706, 0.9662, 0.8939], ["O", 0.4001, 0.5839, 0.6785], ["Ta", 0.4176, 0.0938, 0.8347], ["Ta", 0.5076, 0.7946, 0.8096], ["O", 0.5161, 0.7771, 0.8487], ["O", 0.8429, 0.2039, 0.9619], ["Ta", 0.8178, 0.499, 0.6522], ["O", 0.2836, 0.6254, 0.9623], ["O", 0.3631, 0.6114, 0.8005], ["O", 0.4945, 0.332, 0.6838], ["O", 0.7708, 0.3156, 0.6754], ["O", 0.5745, 0.2285, 0.7996], ["O", 0.6959, 0.0025, 0.6882], ["Ta", 0.8612, 0.0867, 0.8811], ["O", 0.4676, 0.5457, 0.8995], ["O", 0.3105, 0.0749, 0.7993], ["O", 0.039, 0.4489, 0.7636], ["Ta", 0.8707, 0.86, 0.9419], ["O", 0.6939, 0.6702, 0.8576], ["O", 0.669, 0.3616, 0.6319], ["O", 0.9881, 0.9499, 0.7185], ["O", 0.9208, 0.7638, 0.8122], ["Ta", 0.5288, 0.9608, 0.9228], ["O", 0.9751, 0.4939, 0.9618], ["O", 0.7245, 0.8627, 0.9615], ["O", 0.0043, 0.0383, 0.9633], ["Ta", 0.8675, 0.6982, 0.8503], ["O", 0.0087, 0.7945, 0.6798], ["Ta", 0.7886, 0.3154, 0.9422], ["O", 0.2727, 0.3374, 0.9132], ["O", 0.5843, 0.1717, 0.8557], ["O", 0.0261, 0.2302, 0.735], ["O", 0.9751, 0.5012, 0.6367], ["O", 0.8767, 0.9913, 0.8523], ["Zr", 0.9592, 0.2311, 0.7742], ["O", 0.265, 0.6208, 0.636], ["O", 0.4911, 0.9634, 0.8163], ["O", 0.75, 0.1337, 0.7531], ["Ta", 0.3435, 0.5203, 0.9338], ["O", 0.6696, 0.3499, 0.9634], ["O", 0.1918, 0.535, 0.9159], ["Zr", 0.583, 0.7739, 0.68], ["O", 0.2262, 0.3255, 0.6884], ["O", 0.2828, 0.9523, 0.8575], ["Ta", 0.6846, 0.1268, 0.6618], ["O", 0.4796, 0.072, 0.7556], ["O", 0.5258, 0.9896, 0.961], ["Ta", 0.4186, 0.2014, 0.7701], ["O", 0.475, 0.5347, 0.9612], ["O", 0.3757, 0.2294, 0.8478], ["O", 0.8604, 0.7084, 0.9607], ["O", 0.8222, 0.1596, 0.6359], ["O", 0.5645, 0.1371, 0.7008], ["O", 0.8141, 0.3755, 0.7285], ["Ta", 0.2199, 0.4957, 0.6657], ["O", 0.7247, 0.7417, 0.6987], ["O", 0.4173, 0.3662, 0.7906], ["O", 0.1759, 0.7901, 0.9625]]}, "structure_after_r2scan": {"lattice_angstrom": [[9.567, 5.524, 0.0], [-9.567, 5.524, 0.0], [0.0, 0.0, 46.989]], "sites_fractional": [["Ga", 0.9994, 0.5022, 0.5969], ["Ga", 0.1695, 0.8338, 0.5947], ["Ga", 0.9978, 0.9984, 0.5964], ["Ga", 0.1696, 0.3356, 0.5987], ["Ga", 0.328, 0.664, 0.5984], ["Ga", 0.3318, 0.1652, 0.5947], ["Ga", 0.498, 0.496, 0.5972], ["Ga", 0.6599, 0.83, 0.6003], ["Ga", 0.5013, 0.004, 0.5987], ["Ga", 0.666, 0.3337, 0.5938], ["Ga", 0.8308, 0.6669, 0.5953], ["Ga", 0.8339, 0.1668, 0.5966], ["N", 0.1652, 0.6655, 0.5829], ["N", 0.3371, 0.0018, 0.5825], ["N", 0.1636, 0.1677, 0.5834], ["N", 0.3336, 0.5011, 0.5838], ["N", 0.495, 0.8331, 0.5853], ["N", 0.4979, 0.3315, 0.5821], ["N", 0.6621, 0.6662, 0.5841], ["N", 0.8289, 0.9958, 0.5846], ["N", 0.6677, 0.1662, 0.5828], ["N", 0.8343, 0.5014, 0.5819], ["N", 0.0, 0.833, 0.5829], ["N", 0.0025, 0.3351, 0.5846], ["Ga", 0.1667, 0.6661, 0.5417], ["Ga", 0.335, 0.0006, 0.5414], ["Ga", 0.1659, 0.1674, 0.5419], ["Ga", 0.3333, 0.5003, 0.5424], ["Ga", 0.4992, 0.8333, 0.5431], ["Ga", 0.4997, 0.3336, 0.5411], ["Ga", 0.6654, 0.6669, 0.5424], ["Ga", 0.832, 0.9986, 0.5425], ["Ga", 0.6664, 0.1658, 0.5417], ["Ga", 0.8342, 0.5005, 0.5411], ["Ga", 1.0, 0.8332, 0.5415], ["Ga", 0.0009, 0.3338, 0.5425], ["N", 0.0, 0.5, 0.5282], ["N", 0.1667, 0.8333, 0.5282], ["N", 0.0, 0.0, 0.5282], ["N", 0.1667, 0.3333, 0.5282], ["N", 0.3333, 0.6667, 0.5282], ["N", 0.3333, 0.1667, 0.5282], ["N", 0.5, 0.5, 0.5282], ["N", 0.6667, 0.8333, 0.5282], ["N", 0.5, 0.0, 0.5282], ["N", 0.6667, 0.3333, 0.5282], ["N", 0.8333, 0.6667, 0.5282], ["N", 0.8333, 0.1667, 0.5282], ["Ga", 0.0, 0.5, 0.4866], ["Ga", 0.1667, 0.8333, 0.4866], ["Ga", 0.0, 0.0, 0.4866], ["Ga", 0.1667, 0.3333, 0.4866], ["Ga", 0.3333, 0.6667, 0.4866], ["Ga", 0.3333, 0.1667, 0.4866], ["Ga", 0.5, 0.5, 0.4866], ["Ga", 0.6667, 0.8333, 0.4866], ["Ga", 0.5, 0.0, 0.4866], ["Ga", 0.6667, 0.3333, 0.4866], ["Ga", 0.8333, 0.6667, 0.4866], ["Ga", 0.8333, 0.1667, 0.4866], ["N", 0.1667, 0.6667, 0.4729], ["N", 0.3333, 1.0, 0.4729], ["N", 0.1667, 0.1667, 0.4729], ["N", 0.3333, 0.5, 0.4729], ["N", 0.5, 0.8333, 0.4729], ["N", 0.5, 0.3333, 0.4729], ["N", 0.6667, 0.6667, 0.4729], ["N", 0.8333, 1.0, 0.4729], ["N", 0.6667, 0.1667, 0.4729], ["N", 0.8333, 0.5, 0.4729], ["N", 0.0, 0.8333, 0.4729], ["N", 1.0, 0.3333, 0.4729], ["Ga", 0.1667, 0.6667, 0.4313], ["Ga", 0.3333, 1.0, 0.4313], ["Ga", 0.1667, 0.1667, 0.4313], ["Ga", 0.3333, 0.5, 0.4313], ["Ga", 0.5, 0.8333, 0.4313], ["Ga", 0.5, 0.3333, 0.4313], ["Ga", 0.6667, 0.6667, 0.4313], ["Ga", 0.8333, 1.0, 0.4313], ["Ga", 0.6667, 0.1667, 0.4313], ["Ga", 0.8333, 0.5, 0.4313], ["Ga", 0.0, 0.8333, 0.4313], ["Ga", 1.0, 0.3333, 0.4313], ["N", 0.0, 0.5, 0.4177], ["N", 0.1667, 0.8333, 0.4177], ["N", 0.0, 0.0, 0.4177], ["N", 0.1667, 0.3333, 0.4177], ["N", 0.3333, 0.6667, 0.4177], ["N", 0.3333, 0.1667, 0.4177], ["N", 0.5, 0.5, 0.4177], ["N", 0.6667, 0.8333, 0.4177], ["N", 0.5, 0.0, 0.4177], ["N", 0.6667, 0.3333, 0.4177], ["N", 0.8333, 0.6667, 0.4177], ["N", 0.8333, 0.1667, 0.4177], ["Ga", 0.0, 0.5, 0.376], ["Ga", 0.1667, 0.8333, 0.376], ["Ga", 0.0, 0.0, 0.376], ["Ga", 0.1667, 0.3333, 0.376], ["Ga", 0.3333, 0.6667, 0.376], ["Ga", 0.3333, 0.1667, 0.376], ["Ga", 0.5, 0.5, 0.376], ["Ga", 0.6667, 0.8333, 0.376], ["Ga", 0.5, 0.0, 0.376], ["Ga", 0.6667, 0.3333, 0.376], ["Ga", 0.8333, 0.6667, 0.376], ["Ga", 0.8333, 0.1667, 0.376], ["N", 0.1667, 0.6667, 0.3624], ["N", 0.3333, 1.0, 0.3624], ["N", 0.1667, 0.1667, 0.3624], ["N", 0.3333, 0.5, 0.3624], ["N", 0.5, 0.8333, 0.3624], ["N", 0.5, 0.3333, 0.3624], ["N", 0.6667, 0.6667, 0.3624], ["N", 0.8333, 1.0, 0.3624], ["N", 0.6667, 0.1667, 0.3624], ["N", 0.8333, 0.5, 0.3624], ["N", 0.0, 0.8333, 0.3624], ["N", 1.0, 0.3333, 0.3624], ["H", 0.3333, 1.0, 0.3407], ["H", 0.1667, 0.1667, 0.3407], ["H", 0.3333, 0.5, 0.3407], ["H", 0.5, 0.8333, 0.3407], ["H", 0.6667, 0.6667, 0.3407], ["H", 0.6667, 0.1667, 0.3407], ["H", 0.8333, 0.5, 0.3407], ["H", 0.0, 0.8333, 0.3407], ["H", 1.0, 0.3333, 0.3407], ["Ga", 0.9997, 0.4986, 0.0021], ["Ga", 0.1691, 0.8309, 0.0001], ["Ga", 0.0038, 0.007, 0.0025], ["Ga", 0.1675, 0.3307, 0.999], ["Ga", 0.3317, 0.6641, 0.0005], ["Ga", 0.3312, 0.1648, 0.9989], ["Ga", 0.4974, 0.5035, 0.9985], ["Ga", 0.6732, 0.8354, 0.999], ["Ga", 0.5039, 0.9982, 0.0001], ["Ga", 0.6643, 0.3348, 0.0022], ["Ga", 0.837, 0.6686, 0.0001], ["Ga", 0.8355, 0.1684, 0.0005], ["N", 0.1665, 0.6642, 0.0149], ["N", 0.3369, 0.9999, 0.0126], ["N", 0.1707, 0.169, 0.0149], ["N", 0.3313, 0.4984, 0.0138], ["N", 0.5027, 0.8301, 0.0128], ["N", 0.4964, 0.3349, 0.0126], ["N", 0.6682, 0.6661, 0.0129], ["N", 0.8339, 0.0029, 0.0145], ["N", 0.6667, 0.1672, 0.014], ["N", 0.8342, 0.5021, 0.0142], ["N", 0.0043, 0.8367, 0.0136], ["N", 0.0029, 0.3337, 0.0139], ["Ga", 0.1669, 0.6664, 0.0558], ["Ga", 0.3339, 0.0003, 0.0547], ["Ga", 0.1677, 0.1677, 0.0556], ["Ga", 0.3327, 0.4993, 0.0549], ["Ga", 0.5006, 0.8325, 0.0548], ["Ga", 0.4985, 0.3338, 0.0547], ["Ga", 0.6665, 0.6664, 0.0546], ["Ga", 0.8329, 0.0004, 0.0555], ["Ga", 0.6668, 0.1664, 0.0554], ["Ga", 0.8338, 0.5009, 0.0556], ["Ga", 0.0008, 0.8337, 0.0552], ["Ga", 0.0011, 0.3332, 0.0552], ["N", 0.0, 0.5, 0.0689], ["N", 0.1667, 0.8333, 0.0689], ["N", 0.0, 0.0, 0.0689], ["N", 0.1667, 0.3333, 0.0689], ["N", 0.3333, 0.6667, 0.0689], ["N", 0.3333, 0.1667, 0.0689], ["N", 0.5, 0.5, 0.0689], ["N", 0.6667, 0.8333, 0.0689], ["N", 0.5, 0.0, 0.0689], ["N", 0.6667, 0.3333, 0.0689], ["N", 0.8333, 0.6667, 0.0689], ["N", 0.8333, 0.1667, 0.0689], ["Ga", 0.0, 0.5, 0.1105], ["Ga", 0.1667, 0.8333, 0.1105], ["Ga", 0.0, 0.0, 0.1105], ["Ga", 0.1667, 0.3333, 0.1105], ["Ga", 0.3333, 0.6667, 0.1105], ["Ga", 0.3333, 0.1667, 0.1105], ["Ga", 0.5, 0.5, 0.1105], ["Ga", 0.6667, 0.8333, 0.1105], ["Ga", 0.5, 0.0, 0.1105], ["Ga", 0.6667, 0.3333, 0.1105], ["Ga", 0.8333, 0.6667, 0.1105], ["Ga", 0.8333, 0.1667, 0.1105], ["N", 0.1667, 0.6667, 0.1242], ["N", 0.3333, 1.0, 0.1242], ["N", 0.1667, 0.1667, 0.1242], ["N", 0.3333, 0.5, 0.1242], ["N", 0.5, 0.8333, 0.1242], ["N", 0.5, 0.3333, 0.1242], ["N", 0.6667, 0.6667, 0.1242], ["N", 0.8333, 1.0, 0.1242], ["N", 0.6667, 0.1667, 0.1242], ["N", 0.8333, 0.5, 0.1242], ["N", 0.0, 0.8333, 0.1242], ["N", 1.0, 0.3333, 0.1242], ["Ga", 0.1667, 0.6667, 0.1658], ["Ga", 0.3333, 1.0, 0.1658], ["Ga", 0.1667, 0.1667, 0.1658], ["Ga", 0.3333, 0.5, 0.1658], ["Ga", 0.5, 0.8333, 0.1658], ["Ga", 0.5, 0.3333, 0.1658], ["Ga", 0.6667, 0.6667, 0.1658], ["Ga", 0.8333, 1.0, 0.1658], ["Ga", 0.6667, 0.1667, 0.1658], ["Ga", 0.8333, 0.5, 0.1658], ["Ga", 0.0, 0.8333, 0.1658], ["Ga", 1.0, 0.3333, 0.1658], ["N", 0.0, 0.5, 0.1794], ["N", 0.1667, 0.8333, 0.1794], ["N", 0.0, 0.0, 0.1794], ["N", 0.1667, 0.3333, 0.1794], ["N", 0.3333, 0.6667, 0.1794], ["N", 0.3333, 0.1667, 0.1794], ["N", 0.5, 0.5, 0.1794], ["N", 0.6667, 0.8333, 0.1794], ["N", 0.5, 0.0, 0.1794], ["N", 0.6667, 0.3333, 0.1794], ["N", 0.8333, 0.6667, 0.1794], ["N", 0.8333, 0.1667, 0.1794], ["Ga", 0.0, 0.5, 0.2211], ["Ga", 0.1667, 0.8333, 0.2211], ["Ga", 0.0, 0.0, 0.2211], ["Ga", 0.1667, 0.3333, 0.2211], ["Ga", 0.3333, 0.6667, 0.2211], ["Ga", 0.3333, 0.1667, 0.2211], ["Ga", 0.5, 0.5, 0.2211], ["Ga", 0.6667, 0.8333, 0.2211], ["Ga", 0.5, 0.0, 0.2211], ["Ga", 0.6667, 0.3333, 0.2211], ["Ga", 0.8333, 0.6667, 0.2211], ["Ga", 0.8333, 0.1667, 0.2211], ["N", 0.1667, 0.6667, 0.2347], ["N", 0.3333, 1.0, 0.2347], ["N", 0.1667, 0.1667, 0.2347], ["N", 0.3333, 0.5, 0.2347], ["N", 0.5, 0.8333, 0.2347], ["N", 0.5, 0.3333, 0.2347], ["N", 0.6667, 0.6667, 0.2347], ["N", 0.8333, 1.0, 0.2347], ["N", 0.6667, 0.1667, 0.2347], ["N", 0.8333, 0.5, 0.2347], ["N", 0.0, 0.8333, 0.2347], ["N", 1.0, 0.3333, 0.2347], ["H", 0.3333, 1.0, 0.2564], ["H", 0.1667, 0.1667, 0.2564], ["H", 0.3333, 0.5, 0.2564], ["H", 0.5, 0.8333, 0.2564], ["H", 0.6667, 0.6667, 0.2564], ["H", 0.6667, 0.1667, 0.2564], ["H", 0.8333, 0.5, 0.2564], ["H", 0.0, 0.8333, 0.2564], ["H", 1.0, 0.3333, 0.2564], ["O", 0.1357, 0.7342, 0.9076], ["Zr", 0.7538, 0.335, 0.8751], ["O", 0.2003, 0.8601, 0.6332], ["O", 0.6736, 0.7677, 0.8011], ["O", 0.8176, 0.1808, 0.8054], ["O", 0.3458, 0.4257, 0.851], ["O", 0.0271, 0.8285, 0.8715], ["O", 0.7868, 0.5384, 0.6925], ["O", 0.232, 0.0958, 0.683], ["O", 0.8769, 0.2483, 0.8684], ["O", 0.5833, 0.3705, 0.8882], ["Ta", 0.0099, 0.5007, 0.7293], ["O", 0.0094, 0.6684, 0.7304], ["O", 0.4887, 0.7628, 0.9182], ["O", 0.5332, 0.0408, 0.6377], ["Ta", 0.3562, 0.2999, 0.6602], ["O", 0.8162, 0.6433, 0.634], ["O", 0.857, 0.5177, 0.852], ["O", 0.4658, 0.442, 0.6349], ["Ta", 0.8511, 0.8348, 0.7856], ["O", 0.0106, 0.1323, 0.9095], ["O", 0.4924, 0.8143, 0.7124], ["O", 0.7977, 0.8071, 0.9068], ["Ta", 0.1743, 0.1672, 0.9362], ["O", 0.3072, 0.1483, 0.6339], ["O", 0.1111, 0.5033, 0.6953], ["Ta", 0.1336, 0.9501, 0.6555], ["Ta", 0.9029, 0.7576, 0.7124], ["O", 0.281, 0.1711, 0.7472], ["O", 0.0823, 0.9435, 0.9244], ["Zr", 0.6244, 0.7554, 0.883], ["O", 0.5785, 0.9031, 0.7724], ["Ta", 0.1951, 0.9222, 0.8953], ["Zr", 0.5891, 0.9995, 0.7276], ["O", 0.1409, 0.3059, 0.8016], ["Ta", 0.1386, 0.6329, 0.9397], ["O", 0.3806, 0.9561, 0.9111], ["O", 0.5731, 0.3445, 0.7428], ["O", 0.2774, 0.1397, 0.8987], ["Ta", 0.4081, 0.3397, 0.8823], ["O", 0.6676, 0.1738, 0.9162], ["Zr", 0.1487, 0.1561, 0.7178], ["O", 0.2991, 0.1487, 0.9603], ["Ta", 0.6452, 0.1037, 0.788], ["O", 0.1915, 0.3434, 0.6387], ["O", 0.9405, 0.0221, 0.7797], ["Ta", 0.321, 0.4222, 0.812], ["O", 0.1723, 0.3099, 0.9604], ["O", 0.8731, 0.4355, 0.9104], ["O", 0.0104, 0.9825, 0.6355], ["Ta", 0.6517, 0.3406, 0.7084], ["O", 0.827, 0.7384, 0.7525], ["O", 0.6292, 0.8127, 0.6386], ["O", 0.6867, 0.9698, 0.8957], ["O", 0.413, 0.5899, 0.6787], ["Ta", 0.4255, 0.0909, 0.8355], ["Ta", 0.5172, 0.7924, 0.8082], ["O", 0.5368, 0.7845, 0.8472], ["O", 0.8435, 0.2013, 0.9619], ["Ta", 0.8222, 0.4982, 0.6527], ["O", 0.3022, 0.6411, 0.9612], ["O", 0.3688, 0.6096, 0.8009], ["O", 0.5082, 0.3356, 0.6837], ["O", 0.7827, 0.3219, 0.6765], ["O", 0.5869, 0.2318, 0.8002], ["O", 0.7032, 0.0085, 0.6869], ["Ta", 0.8735, 0.0884, 0.8815], ["O", 0.4895, 0.5566, 0.8963], ["O", 0.3228, 0.0743, 0.7997], ["O", 0.0495, 0.4463, 0.7633], ["Ta", 0.8791, 0.8538, 0.9426], ["O", 0.7115, 0.6682, 0.8565], ["O", 0.6774, 0.3488, 0.6326], ["O", 0.0062, 0.9489, 0.719], ["O", 0.9345, 0.7665, 0.8114], ["Ta", 0.541, 0.9662, 0.9232], ["O", 0.9825, 0.4904, 0.9614], ["O", 0.7291, 0.8557, 0.9613], ["O", 0.0067, 0.0304, 0.9634], ["Ta", 0.8847, 0.6964, 0.8492], ["O", 0.0183, 0.7939, 0.6785], ["Ta", 0.7959, 0.3177, 0.9422], ["O", 0.3053, 0.3522, 0.9165], ["O", 0.5937, 0.1672, 0.8562], ["O", 0.0358, 0.2265, 0.7345], ["O", 0.9811, 0.5096, 0.6364], ["O", 0.87, 0.9764, 0.8537], ["Zr", 0.9687, 0.2289, 0.7737], ["O", 0.2717, 0.6206, 0.6362], ["O", 0.5024, 0.9641, 0.8157], ["O", 0.762, 0.1343, 0.7532], ["Ta", 0.3766, 0.5524, 0.9304], ["O", 0.6754, 0.3499, 0.9631], ["O", 0.2026, 0.5297, 0.9166], ["Zr", 0.5961, 0.7801, 0.6796], ["O", 0.2417, 0.3291, 0.6886], ["O", 0.2923, 0.9501, 0.8584], ["Ta", 0.6891, 0.1338, 0.6613], ["O", 0.4947, 0.0779, 0.756], ["O", 0.5324, 0.9836, 0.9615], ["Ta", 0.4307, 0.2058, 0.7712], ["O", 0.4776, 0.5344, 0.9605], ["O", 0.3877, 0.2276, 0.8487], ["O", 0.864, 0.6995, 0.9609], ["O", 0.8277, 0.1656, 0.6358], ["O", 0.5739, 0.1416, 0.7009], ["O", 0.8234, 0.3763, 0.7294], ["Ta", 0.2324, 0.4972, 0.6661], ["O", 0.7427, 0.7521, 0.6972], ["O", 0.4274, 0.3666, 0.7916], ["O", 0.1717, 0.785, 0.9629]]}, "definitions": "The barrier for holes is the channel's valence edge less the insulator's, and that for electrons is the insulator's conduction edge less the channel's. By our own rule, the glass's valence edge passes over one filled level for every 20 anions, which in oxides usually puts it 0.2 to 0.7 eV under the highest, and with nitrogen can put it further. Its conduction edge passes over up to as many empty levels that are spread over fewer than ten atoms.", "run_times": ["r²SCAN and HSE06 on the channel's crystal (4 atoms): 11 s on 16 vCPUs (Intel Xeon).", "melt, quench and vibrations of the glass with PET-MAD, 6 runs (102 atoms): 1,715 to 2,335 s each on 4 vCPUs (AMD EPYC).", "r²SCAN relaxation of the glass in the DFT code, 6 runs (102 atoms): 155 to 706 s each on 16 vCPUs (AMD EPYC, Intel Xeon).", "levels of the glass in the DFT code, once with HSE06 and twice with dielectric-dependent PBE0, 6 runs (102 atoms): 249 to 494 s each on 16 vCPUs (AMD EPYC, Intel Xeon).", "melt and quench of the insulator on the channel with PET-MAD, 10 runs (279 atoms): 646 to 1,707 s each on 16 vCPUs (AMD EPYC, Intel Xeon).", "r²SCAN relaxation of the stack in the DFT code, 10 runs (369 atoms): 388 to 2,560 s each on 16 vCPUs (AMD EPYC, Intel Xeon)."]}